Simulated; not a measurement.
{"formula": "LaZr2Pd9", "space_group": "P4/mmm", "property": "plasma frequency and Fermi velocity", "method": {"name": "r²SCAN", "program": "The DFT code and BoltzTraP2 26.3.1", "known_error": "In our tests on 28 metals, its plasma frequencies missed the measured ones by 13% in the median and were mostly too high, most of all in the magnets Fe and FeSn, at 1.7 and 2.6 times the measured."}, "notes": ["BoltzTraP2 interpolated the bands from 112 irreducible k-points. The sums over the Fermi surface are at 300 K, without spin–orbit coupling. The plasma frequency is Drude's, unscreened. All electrons are taken to have one mean free path λ, which isn't calculated. Correlations that make electrons heavier are left out."], "structure": {"cell": {"a": 4.064, "c": 12.205}, "sites": [["La", "1a", 0, 0, 0], ["Zr", "2g", 0, 0, 0.3371], ["Pd", "1c", 0.5, 0.5, 0], ["Pd", "2e", 0, 0.5, 0.5], ["Pd", "2h", 0.5, 0.5, 0.3404], ["Pd", "4i", 0, 0.5, 0.1808]], "relaxed_in": "r²SCAN", "starting_structure": "a calculated one from the Alexandria database"}, "values": {"plasma_frequency_eV": 3.32, "rms_fermi_velocity_1e5_m_per_s": 7.79, "resistivity_times_mean_free_path_1e-16_ohm_m2": 36.2, "lowest_plasma_frequency_eV": 3.13, "highest_plasma_frequency_eV": 3.42, "resistivity_times_mean_free_path_along_best_axis_1e-16_ohm_m2": 32.0, "resistivity_times_mean_free_path_along_worst_axis_1e-16_ohm_m2": 49.2}, "ground_state": {"method": "r²SCAN", "program": "dft", "energy_above_hull_meV_per_atom": 7, "magnetic_order": "none"}, "notes_on_the_results": {"notes": ["The plasma frequency is 3.42 eV in the ab plane and 3.13 along c, with a root mean square of 3.32. On their own k-mesh, these sums have 0.12 states per eV and atom at the Fermi level.", "The resistivity times λ is 32.0 × 10⁻¹⁶ Ω m² in the ab plane and 49.2 along c, with a harmonic mean of 36.2."]}, "run_times": {"this_property": ["r²SCAN single point with band energies (12 atoms, 256 k-points, bands at 50 k-points): 30 s on 4 vCPUs (AMD EPYC).", "r²SCAN single point with band energies, 2 runs (12 atoms, 256 k-points): 14 s (bands at 112 k-points) and 28 s (bands at 320 k-points) on 16 vCPUs (AMD EPYC).", "BoltzTraP2, band interpolation and Boltzmann transport, 2 runs (12 atoms): 7 s (3 bands, 112 irreducible k-points) and 8 s (2 bands, 50 irreducible k-points) on 4 vCPUs (AMD EPYC).", "Together these used 14 vCPU-minutes."]}}